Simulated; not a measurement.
{"material": "PtSi on AlN(0001)", "family": "contacts to nitride semiconductors", "design": {"semiconductor": "AlN", "face": "(0001)", "contact": "PtSi"}, "name": "PtSi on AlN(0001)", "semiconductor": "AlN", "semiconductor_face": "(0001)", "contact": "PtSi", "contact_structure": "MnP type", "contact_space_group": "Pnma", "spin": "none, so any magnetic order is left out", "terminating_element": null, "segregated_element": null, "method": "Periodic cells of alternating semiconductor and contact, each with two interfaces and its own orientation of the contact, which takes the strain. The learned potential PET-MAD chose each cell's endings and arrangement. Our DFT code then relaxed all but the semiconductor's middle in r²SCAN (PAW, 480 eV). A barrier joins r²SCAN's Fermi level to the bulk's HSE06 band edges through the electrostatic potential in that middle, with spin–orbit coupling in the valence edge. It is the named face's, and the interface energy is the mean of that face's and the opposite one's. The interface energy is against the bulk semiconductor and the strained contact, whose strain energy is the learned potential's, at the chemical potentials given, which are in the middle of any range that is left free, and against the pure element for any added atoms. That with no reservoir has each cell at the potentials that favour it least, of those that the two crystals allow. A relaxation has settled once its forces are under 0.12 eV/Å and the next step promises under 0.03 eV, or once they are under 0.35 eV/Å and two steps have gained under 0.03 eV.", "check_against_measurements": {"summary": "This method failed its comparison with measurements on such contacts. Against published electron barriers of 13 contacts on GaN and AlN, it was 1.16 eV off (root mean square), though studies of n-type and p-type layers differ by more than that among themselves. Within one study, the difference between two contacts was 1.00 eV off, which is worse than the 0.42 eV of predicting none. AlGaN₂, BN, most compounds and interface energies are unchecked. That comparison came before the search was made to favour stoichiometric faces, and a rerun of most of its cases was still worse than predicting none. The calculated gaps of GaN and AlN are 3.15 and 5.61 eV, against a measured 3.43 (Liu et al., MRS Proceedings) and 6.02 (Physical Review B 82, 075208, 2010). So these values are this method's, and aren't known to be a real contact's.", "properties": {}}, "notes": ["on this polar face the barrier is rough, as the potential's slope in the semiconductor's middle is followed in a straight line to the face", "every interface is clean and at 0 K; the search lets the outer 3 to 4 Å of each crystal mix, which for a reactive metal can take up most or all of the contact, as that may be only 11 Å thick", "the search is short and can miss the lowest arrangement, and the barriers have no image lowering or band bending", "the k-mesh is shifted to leave out the zone's centre, so states at a band's very edge aren't sampled; a negative barrier means that the Fermi level lies in the band, and its size is rough", "VASP supplied the band edges' small steps from the k-mesh to the true extrema, and the spin–orbit shift", "in choosing the cells, any more or less N than a stoichiometric face has was priced at whichever end of the semiconductor's range of chemical potentials favours it least", "the search could add or remove outer atoms, so the element that meets the contact needn't be the one that usually ends this face"], "electron_barrier_eV": 3.09, "hole_barrier_eV": 2.52, "hse06_band_gap_eV": 5.61, "interface_energy_J_per_m2": 1.47, "interface_energy_with_no_reservoir_J_per_m2": 1.55, "values_are": "means over the cells", "cells_without_a_result": 0, "barrier_standard_error_eV": 0.19, "barrier_standard_error_is": "from the 0.27 eV by which such a contact's cells usually scatter", "chemical_potentials_against_the_elements_eV": {"Al": -1.63, "N": -1.63, "Pt": -0.69, "Si": -0.69}, "cells": [{"contact_face": "(100)", "contact_strains_percent": [4.5, -0.7], "area_angstrom2": 66.8, "formula": "Al72N72Pt32Si30", "electron_barrier_eV": 3.27, "hole_barrier_eV": 2.33, "interface_energy_J_per_m2": 1.61, "rough_electron_barrier_at_the_opposite_face_eV": 1.61, "k_mesh": [4, 4, 1], "largest_force_eV_per_angstrom": 0.048, "relaxation_settled": true, "thickest_mixed_layer_angstrom": 0.0, "contact_atoms": 62, "contact_atoms_over_3.6_angstrom_from_the_semiconductors": 39, "structure_from_the_learned_potential": {"lattice_angstrom": [[6.212, 0.0, 0.0], [0.0, 10.759, 0.0], [-2.211, 2.403, 37.157]], "species": ["Si", "Si", "Si", "Pt", "Pt", "Pt", "Pt", "Pt", "Si", "Si", "Si", "Si", "Pt", "Si", "Si", "N", "N", "N", "N", "N", "N", "N", "N", "Al", "Al", "Al", "Al", "Al", "Al", "Al", "Al", "N", "N", "N", "N", "N", "N", "N", "N", "Al", "Al", "Al", "Al", "Al", "Al", "Al", "Al", "N", "N", "N", "N", "N", "N", "N", "N", "Al", "Al", "Al", "Al", "Al", "Al", "Al", "Al", "N", "N", "N", "N", "N", "N", "N", "N", "Al", "Al", "Al", "Al", "Al", "Al", "Al", "Al", "N", "N", "N", "N", "N", "N", "N", "N", "Al", "Al", "Al", "Al", "Al", "Al", "Al", "Al", "N", "N", "N", "N", "N", "N", "N", "N", "Al", "Al", "Al", "Al", "Al", "Al", "Al", "Al", "N", "N", "N", "N", "N", "N", "N", "N", "Al", "Al", "Al", "Al", "Al", "Al", "Al", "Al", "N", "N", "N", "N", "N", "N", "N", "N", "Al", "Al", "Al", "Al", "Al", "Al", "Al", "Al", "N", "N", "N", "N", "N", "N", "N", "N", "Al", "Al", "Al", "Al", "Al", "Al", "Al", "Al", "Pt", "Pt", "Pt", "Pt", "Pt", "Pt", "Pt", "Pt", "Si", "Si", "Si", "Si", "Si", "Si", "Pt", "Pt", "Pt", "Pt", "Pt", "Pt", "Si", "Si", "Si", "Si", "Si", "Si", "Pt", "Pt", "Pt", "Pt", "Pt", "Pt", "Si", "Si", "Si", "Si", "Si", "Si", "Pt", "Pt", "Pt", "Pt", "Pt", "Pt", "Si", "Si", "Si"], "cartesian_positions_angstrom": [[2.875, 6.565, -14.41], [2.761, 9.522, -14.233], [3.228, 2.711, -14.114], [1.579, 0.767, -13.496], [1.615, 4.651, -13.469], [5.128, 9.794, -13.489], [5.261, 6.414, -13.488], [2.048, 7.874, -12.596], [3.477, 0.504, -12.129], [4.319, 8.072, -12.135], [0.978, 2.703, -12.108], [3.489, 4.892, -12.077], [4.58, 2.686, -12.063], [5.986, 0.531, -11.978], [5.984, 4.861, -11.964], [3.148, 0.035, -10.394], [4.625, 8.076, -10.373], [3.168, 5.334, -10.331], [1.507, 2.69, -10.344], [1.537, 8.06, -10.331], [0.009, 0.06, -10.28], [0.002, 5.327, -10.264], [4.672, 2.697, -9.882], [1.577, 9.833, -9.788], [0.016, 7.184, -9.768], [3.053, 7.164, -9.734], [4.665, 9.87, -9.693], [1.586, 4.472, -9.663], [3.09, 1.815, -9.644], [4.67, 4.479, -9.513], [0.008, 1.814, -9.521], [1.561, 9.866, -7.873], [6.202, 7.17, -7.862], [3.106, 7.16, -7.844], [4.66, 9.858, -7.83], [1.566, 4.481, -7.796], [3.062, 1.777, -7.762], [4.661, 4.518, -7.679], [0.027, 1.78, -7.684], [1.549, 8.072, -7.23], [4.656, 8.057, -7.201], [3.094, 10.745, -7.175], [0.016, 10.733, -7.163], [4.644, 2.681, -7.158], [0.015, 5.404, -7.149], [3.1, 5.4, -7.134], [1.559, 2.693, -7.107], [0.002, -0.018, -5.284], [3.104, -0.012, -5.292], [1.556, 2.698, -5.247], [6.223, 5.389, -5.275], [4.653, 2.684, -5.273], [3.098, 5.389, -5.267], [1.552, 8.07, -5.327], [4.658, 8.065, -5.311], [4.658, 9.854, -4.673], [1.554, 9.852, -4.671], [6.208, 1.787, -4.67], [4.66, 4.484, -4.674], [3.108, 1.786, -4.663], [1.553, 4.489, -4.651], [6.215, 7.181, -4.675], [3.102, 7.181, -4.674], [4.659, 9.863, -2.781], [1.553, 9.863, -2.781], [6.212, 1.793, -2.781], [4.659, 4.483, -2.781], [3.106, 1.793, -2.781], [1.553, 4.483, -2.781], [6.212, 7.173, -2.781], [3.106, 7.173, -2.781], [0.0, 0.0, -2.193], [3.106, 0.0, -2.193], [1.553, 2.69, -2.193], [6.212, 5.38, -2.193], [4.659, 2.69, -2.193], [3.106, 5.38, -2.193], [1.553, 8.069, -2.193], [4.659, 8.069, -2.193], [0.0, 0.0, -0.294], [3.106, 0.0, -0.294], [1.553, 2.69, -0.294], [6.212, 5.38, -0.294], [4.659, 2.69, -0.294], [3.106, 5.38, -0.294], [1.553, 8.069, -0.294], [4.659, 8.069, -0.294], [4.659, 9.863, 0.294], [1.553, 9.863, 0.294], [6.212, 1.793, 0.294], [4.659, 4.483, 0.294], [3.106, 1.793, 0.294], [1.553, 4.483, 0.294], [6.212, 7.173, 0.294], [3.106, 7.173, 0.294], [4.659, 9.863, 2.193], [1.553, 9.863, 2.193], [6.212, 1.793, 2.193], [4.659, 4.483, 2.193], [3.106, 1.793, 2.193], [1.553, 4.483, 2.193], [6.212, 7.173, 2.193], [3.106, 7.173, 2.193], [0.0, 0.0, 2.781], [3.106, 0.0, 2.781], [1.553, 2.69, 2.781], [6.212, 5.38, 2.781], [4.659, 2.69, 2.781], [3.106, 5.38, 2.781], [1.553, 8.069, 2.781], [4.659, 8.069, 2.781], [0.005, 0.0, 4.685], [3.107, -0.001, 4.69], [1.553, 2.688, 4.685], [6.209, 5.381, 4.685], [4.663, 2.685, 4.687], [3.104, 5.381, 4.682], [1.552, 8.072, 4.681], [4.656, 8.074, 4.684], [4.665, 9.868, 5.271], [1.553, 9.861, 5.276], [6.217, 1.788, 5.276], [4.655, 4.48, 5.258], [3.106, 1.792, 5.269], [1.551, 4.481, 5.26], [6.21, 7.18, 5.26], [3.102, 7.177, 5.264], [6.206, 7.184, 7.162], [4.648, 4.476, 7.162], [1.547, 4.485, 7.166], [3.108, 1.797, 7.177], [3.098, 7.18, 7.17], [4.673, 9.876, 7.179], [1.559, 9.858, 7.19], [0.014, 1.785, 7.194], [6.198, 5.388, 7.709], [3.1, 5.386, 7.732], [4.667, 2.684, 7.744], [3.115, 0.002, 7.753], [4.652, 8.081, 7.743], [1.562, 2.698, 7.762], [1.545, 8.064, 7.766], [0.014, 10.752, 7.79], [6.168, 5.401, 9.606], [3.12, 0.004, 9.658], [4.635, 8.091, 9.646], [4.682, 2.672, 9.664], [3.091, 5.385, 9.652], [1.578, 2.725, 9.692], [1.525, 8.041, 9.708], [0.049, 10.739, 9.746], [4.646, 4.484, 10.226], [1.51, 4.534, 10.24], [3.123, 1.79, 10.282], [3.112, 7.19, 10.306], [6.153, 7.17, 10.27], [0.032, 1.8, 10.295], [1.627, 9.822, 10.307], [4.643, 9.856, 10.337], [0.553, 4.988, 12.566], [2.944, 9.003, 12.59], [5.348, -0.357, 12.755], [5.422, 7.389, 12.742], [0.45, 2.109, 12.771], [3.057, 6.014, 12.597], [4.489, 3.621, 12.6], [3.056, 1.319, 12.781], [1.411, 7.418, 13.414], [1.395, -0.202, 13.437], [2.246, 3.61, 13.384], [4.775, 5.373, 14.249], [4.839, 1.558, 14.362], [4.683, 8.861, 14.473], [6.112, 3.414, 15.443], [0.028, -0.222, 15.494], [-0.017, 7.01, 15.49], [2.53, 4.966, 15.442], [2.431, 8.654, 15.507], [2.512, 1.469, 15.553], [3.81, 6.884, 16.409], [3.828, -0.275, 16.459], [3.876, 3.296, 16.41], [0.687, 8.749, 17.214], [0.689, 1.625, 17.153], [0.708, 5.176, 17.115], [5.495, 6.966, 18.21], [5.541, -0.177, 18.186], [5.521, 3.402, 18.216], [3.02, 8.835, 18.264], [3.033, 1.686, 18.275], [2.999, 5.251, 18.255], [1.644, 7.003, 19.232], [1.646, -0.145, 19.214], [1.651, 3.444, 19.254], [4.756, 8.778, 19.971], [4.749, 1.68, 20.006], [4.746, 5.217, 19.99], [6.141, 7.006, 20.953], [6.081, -0.144, 20.947], [6.151, 3.5, 20.96], [2.393, 8.787, 20.973], [2.36, 1.551, 20.98], [2.45, 5.177, 21.103], [3.821, 6.984, 21.943], [3.843, -0.216, 22.033], [3.807, 3.345, 21.931]]}, "structure_relaxed_in_r2scan": {"lattice_angstrom": [[6.212, 0.0, 0.0], [0.0, 10.759, 0.0], [-2.122, 2.496, 37.106]], "species": ["Si", "Si", "Si", "Pt", "Pt", "Pt", "Pt", "Pt", "Si", "Si", "Si", "Si", "Pt", "Si", "Si", "N", "N", "N", "N", "N", "N", "N", "N", "Al", "Al", "Al", "Al", "Al", "Al", "Al", "Al", "N", "N", "N", "N", "N", "N", "N", "N", "Al", "Al", "Al", "Al", "Al", "Al", "Al", "Al", "N", "N", "N", "N", "N", "N", "N", "N", "Al", "Al", "Al", "Al", "Al", "Al", "Al", "Al", "N", "N", "N", "N", "N", "N", "N", "N", "Al", "Al", "Al", "Al", "Al", "Al", "Al", "Al", "N", "N", "N", "N", "N", "N", "N", "N", "Al", "Al", "Al", "Al", "Al", "Al", "Al", "Al", "N", "N", "N", "N", "N", "N", "N", "N", "Al", "Al", "Al", "Al", "Al", "Al", "Al", "Al", "N", "N", "N", "N", "N", "N", "N", "N", "Al", "Al", "Al", "Al", "Al", "Al", "Al", "Al", "N", "N", "N", "N", "N", "N", "N", "N", "Al", "Al", "Al", "Al", "Al", "Al", "Al", "Al", "N", "N", "N", "N", "N", "N", "N", "N", "Al", "Al", "Al", "Al", "Al", "Al", "Al", "Al", "Pt", "Pt", "Pt", "Pt", "Pt", "Pt", "Pt", "Pt", "Si", "Si", "Si", "Si", "Si", "Si", "Pt", "Pt", "Pt", "Pt", "Pt", "Pt", "Si", "Si", "Si", "Si", "Si", "Si", "Pt", "Pt", "Pt", "Pt", "Pt", "Pt", "Si", "Si", "Si", "Si", "Si", "Si", "Pt", "Pt", "Pt", "Pt", "Pt", "Pt", "Si", "Si", "Si"], "cartesian_positions_angstrom": [[2.723, 6.618, -14.28], [2.712, 9.52, -14.258], [3.225, 2.702, -13.965], [1.599, 0.769, -13.5], [1.61, 4.625, -13.47], [5.106, 9.825, -13.434], [5.133, 6.357, -13.423], [2.084, 8.047, -12.469], [3.481, 0.522, -12.122], [4.356, 8.088, -12.102], [0.946, 2.689, -12.099], [3.49, 4.886, -12.092], [4.591, 2.694, -11.95], [6.016, 0.552, -11.958], [5.998, 4.838, -11.954], [3.153, 0.041, -10.363], [4.636, 8.08, -10.325], [3.164, 5.339, -10.32], [1.502, 2.689, -10.305], [1.542, 8.066, -10.286], [0.011, 0.065, -10.25], [0.004, 5.326, -10.243], [4.656, 2.7, -9.754], [1.582, 9.849, -9.783], [0.016, 7.177, -9.766], [3.064, 7.162, -9.733], [4.669, 9.878, -9.686], [1.59, 4.468, -9.666], [3.077, 1.817, -9.641], [4.664, 4.487, -9.512], [0.005, 1.821, -9.511], [1.562, 9.863, -7.846], [6.206, 7.17, -7.838], [3.107, 7.161, -7.821], [4.662, 9.861, -7.802], [1.569, 4.481, -7.775], [3.05, 1.769, -7.731], [4.661, 4.536, -7.659], [0.035, 1.775, -7.657], [1.551, 8.073, -7.236], [4.658, 8.057, -7.203], [3.093, 10.748, -7.171], [0.021, 10.736, -7.16], [4.641, 2.683, -7.208], [0.018, 5.405, -7.15], [3.101, 5.404, -7.132], [1.558, 2.692, -7.103], [0.003, -0.018, -5.271], [3.106, -0.012, -5.278], [1.555, 2.703, -5.233], [6.225, 5.391, -5.265], [4.652, 2.688, -5.283], [3.098, 5.392, -5.254], [1.553, 8.072, -5.316], [4.659, 8.066, -5.301], [4.659, 9.855, -4.677], [1.555, 9.854, -4.675], [6.204, 1.791, -4.683], [4.661, 4.48, -4.686], [3.111, 1.79, -4.674], [1.554, 4.491, -4.655], [6.216, 7.181, -4.68], [3.102, 7.182, -4.679], [4.659, 9.863, -2.781], [1.553, 9.863, -2.781], [6.212, 1.793, -2.781], [4.659, 4.483, -2.781], [3.106, 1.793, -2.781], [1.553, 4.483, -2.781], [6.212, 7.173, -2.781], [3.106, 7.173, -2.781], [0.0, 0.0, -2.193], [3.106, 0.0, -2.193], [1.553, 2.69, -2.193], [6.212, 5.38, -2.193], [4.659, 2.69, -2.193], [3.106, 5.38, -2.193], [1.553, 8.069, -2.193], [4.659, 8.069, -2.193], [0.0, 0.0, -0.294], [3.106, 0.0, -0.294], [1.553, 2.69, -0.294], [6.212, 5.38, -0.294], [4.659, 2.69, -0.294], [3.106, 5.38, -0.294], [1.553, 8.069, -0.294], [4.659, 8.069, -0.294], [4.659, 9.863, 0.294], [1.553, 9.863, 0.294], [6.212, 1.793, 0.294], [4.659, 4.483, 0.294], [3.106, 1.793, 0.294], [1.553, 4.483, 0.294], [6.212, 7.173, 0.294], [3.106, 7.173, 0.294], [4.659, 9.863, 2.193], [1.553, 9.863, 2.193], [6.212, 1.793, 2.193], [4.659, 4.483, 2.193], [3.106, 1.793, 2.193], [1.553, 4.483, 2.193], [6.212, 7.173, 2.193], [3.106, 7.173, 2.193], [0.0, 0.0, 2.781], [3.106, 0.0, 2.781], [1.553, 2.69, 2.781], [6.212, 5.38, 2.781], [4.659, 2.69, 2.781], [3.106, 5.38, 2.781], [1.553, 8.069, 2.781], [4.659, 8.069, 2.781], [0.008, 0.0, 4.677], [3.109, -0.001, 4.68], [1.556, 2.689, 4.678], [6.21, 5.381, 4.675], [4.666, 2.684, 4.678], [3.106, 5.381, 4.672], [1.553, 8.073, 4.671], [4.656, 8.076, 4.674], [4.668, 9.87, 5.281], [1.558, 9.861, 5.286], [6.22, 1.786, 5.286], [4.656, 4.477, 5.265], [3.11, 1.791, 5.278], [1.554, 4.482, 5.268], [6.21, 7.18, 5.265], [3.103, 7.177, 5.27], [6.202, 7.184, 7.152], [4.649, 4.47, 7.156], [1.549, 4.486, 7.161], [3.115, 1.792, 7.172], [3.098, 7.176, 7.16], [4.679, 9.878, 7.176], [1.567, 9.854, 7.188], [0.021, 1.781, 7.191], [6.196, 5.389, 7.72], [3.105, 5.387, 7.75], [4.673, 2.678, 7.768], [3.121, 0.0, 7.779], [4.648, 8.082, 7.758], [1.571, 2.698, 7.776], [1.543, 8.057, 7.784], [0.025, 10.746, 7.818], [6.158, 5.399, 9.593], [3.132, 0.01, 9.67], [4.619, 8.1, 9.635], [4.696, 2.659, 9.671], [3.101, 5.386, 9.65], [1.593, 2.73, 9.679], [1.516, 8.027, 9.69], [0.071, 10.732, 9.747], [4.649, 4.473, 10.237], [1.51, 4.542, 10.226], [3.128, 1.793, 10.304], [3.105, 7.198, 10.325], [6.138, 7.17, 10.288], [0.06, 1.79, 10.312], [1.648, 9.798, 10.338], [4.658, 9.858, 10.352], [0.545, 5.04, 12.493], [2.829, 9.038, 12.656], [5.287, -0.4, 12.772], [5.422, 7.427, 12.717], [0.425, 2.091, 12.774], [3.04, 6.046, 12.628], [4.494, 3.678, 12.623], [3.036, 1.392, 12.825], [1.379, 7.408, 13.473], [1.344, -0.119, 13.497], [2.201, 3.673, 13.34], [4.8, 5.41, 14.242], [4.838, 1.53, 14.371], [4.635, 8.824, 14.486], [6.086, 3.382, 15.427], [-0.038, -0.248, 15.523], [-0.058, 7.047, 15.493], [2.539, 4.931, 15.453], [2.426, 8.662, 15.588], [2.489, 1.379, 15.602], [3.768, 6.853, 16.42], [3.822, -0.316, 16.479], [3.845, 3.243, 16.386], [0.644, 8.734, 17.262], [0.641, 1.628, 17.157], [0.71, 5.181, 17.08], [5.473, 6.899, 18.177], [5.497, -0.18, 18.204], [5.491, 3.434, 18.166], [3.0, 8.852, 18.322], [3.002, 1.721, 18.31], [3.004, 5.281, 18.294], [1.638, 7.005, 19.264], [1.638, -0.133, 19.239], [1.644, 3.475, 19.253], [4.735, 8.763, 19.992], [4.755, 1.652, 19.964], [4.728, 5.207, 20.011], [6.099, 6.982, 20.89], [6.077, -0.174, 20.924], [6.107, 3.438, 20.876], [2.33, 8.792, 21.003], [2.345, 1.56, 20.989], [2.376, 5.179, 21.126], [3.796, 7.002, 21.957], [3.814, -0.19, 21.997], [3.8, 3.379, 21.936]]}}, {"contact_face": "(010)", "contact_strains_percent": [4.5, -4.2], "area_angstrom2": 33.4, "formula": "Al36N36Pt18Si18", "electron_barrier_eV": 2.91, "hole_barrier_eV": 2.7, "interface_energy_J_per_m2": 1.33, "rough_electron_barrier_at_the_opposite_face_eV": 2.82, "k_mesh": [6, 4, 1], "largest_force_eV_per_angstrom": 0.085, "relaxation_settled": true, "thickest_mixed_layer_angstrom": 0.0, "contact_atoms": 36, "contact_atoms_over_3.6_angstrom_from_the_semiconductors": 28, "structure_from_the_learned_potential": {"lattice_angstrom": [[0.0, 5.38, 0.0], [-6.212, 0.0, 0.0], [1.571, -0.699, 39.158]], "species": ["Si", "Si", "Pt", "Pt", "Pt", "Pt", "Si", "Si", "N", "N", "N", "N", "Al", "Al", "Al", "Al", "N", "N", "N", "N", "Al", "Al", "Al", "Al", "N", "N", "N", "N", "Al", "Al", "Al", "Al", "N", "N", "N", "N", "Al", "Al", "Al", "Al", "N", "N", "N", "N", "Al", "Al", "Al", "Al", "N", "N", "N", "N", "Al", "Al", "Al", "Al", "N", "N", "N", "N", "Al", "Al", "Al", "Al", "N", "N", "N", "N", "Al", "Al", "Al", "Al", "N", "N", "N", "N", "Al", "Al", "Al", "Al", "Si", "Si", "Pt", "Pt", "Si", "Si", "Pt", "Pt", "Pt", "Si", "Pt", "Si", "Pt", "Si", "Si", "Pt", "Pt", "Si", "Pt", "Si", "Pt", "Si", "Si", "Pt", "Pt", "Si", "Pt", "Si"], "cartesian_positions_angstrom": [[-1.827, 3.703, -13.933], [-5.937, 1.012, -13.931], [-4.111, 4.638, -13.774], [-3.657, 1.948, -13.778], [-1.093, 2.096, -12.324], [-0.463, 4.785, -12.324], [-2.706, 0.267, -12.058], [-5.06, 2.957, -12.058], [-4.659, 2.724, -10.34], [-3.105, 0.035, -10.34], [-1.574, 2.674, -10.155], [-6.19, 5.363, -10.156], [-3.111, 1.827, -9.662], [-4.653, 4.516, -9.662], [-0.03, 1.773, -9.663], [-1.524, 4.463, -9.663], [-3.13, 1.784, -7.784], [-4.633, 4.474, -7.784], [-6.196, 1.8, -7.769], [-1.568, 4.49, -7.769], [-1.557, 2.688, -7.186], [-6.208, -0.002, -7.186], [-4.66, 2.69, -7.15], [-3.104, 0.0, -7.15], [-3.106, 5.382, -5.268], [-4.658, 2.692, -5.268], [0.002, -0.004, -5.288], [-1.555, 2.686, -5.289], [-4.66, 4.485, -4.671], [-0.003, 1.79, -4.679], [-1.55, 4.479, -4.679], [-3.104, 1.795, -4.671], [-4.659, 4.483, -2.781], [0.0, 1.793, -2.781], [-1.553, 4.483, -2.781], [-3.106, 1.793, -2.781], [-3.106, 5.38, -2.193], [-4.659, 2.69, -2.193], [0.0, 0.0, -2.193], [-1.553, 2.69, -2.193], [-3.106, 5.38, -0.294], [-4.659, 2.69, -0.294], [0.0, 0.0, -0.294], [-1.553, 2.69, -0.294], [-4.659, 4.483, 0.294], [0.0, 1.793, 0.294], [-1.553, 4.483, 0.294], [-3.106, 1.793, 0.294], [-4.659, 4.483, 2.193], [0.0, 1.793, 2.193], [-1.553, 4.483, 2.193], [-3.106, 1.793, 2.193], [-3.106, 5.38, 2.781], [-4.659, 2.69, 2.781], [0.0, 0.0, 2.781], [-1.553, 2.69, 2.781], [-3.104, 5.381, 4.688], [-4.655, 2.688, 4.687], [-0.004, -0.002, 4.687], [-1.555, 2.692, 4.688], [-4.659, 4.484, 5.258], [-0.001, 1.794, 5.258], [-1.556, 4.483, 5.271], [-3.103, 1.793, 5.272], [-4.66, 4.485, 7.161], [0.001, 1.794, 7.161], [-3.099, 1.794, 7.192], [-1.56, 4.483, 7.192], [-6.207, 0.005, 7.735], [-4.665, 2.695, 7.735], [-3.121, 5.377, 7.754], [-1.537, 2.687, 7.754], [-6.207, 0.01, 9.64], [-4.665, 2.699, 9.639], [-3.145, 5.375, 9.692], [-1.515, 2.685, 9.692], [-3.096, 1.812, 10.205], [-1.565, 4.502, 10.205], [-4.694, 4.471, 10.289], [-6.178, 1.781, 10.289], [-1.148, 4.979, 12.6], [-3.501, 2.29, 12.604], [-5.074, 4.102, 12.862], [-5.789, 1.411, 12.862], [-4.284, 0.353, 14.4], [-0.361, 3.042, 14.403], [-2.044, 1.281, 14.421], [-2.605, 3.972, 14.426], [-5.716, 1.308, 16.183], [-3.378, 2.3, 16.217], [-5.141, 3.998, 16.19], [-1.265, 4.99, 16.218], [-2.013, 1.294, 18.023], [-4.364, 0.306, 18.007], [-0.275, 2.994, 18.009], [-2.628, 3.986, 18.032], [-5.724, 1.308, 19.817], [-3.378, 2.297, 19.836], [-5.125, 3.998, 19.824], [-1.256, 4.985, 19.838], [-2.022, 1.288, 21.649], [-4.344, 0.311, 21.626], [-0.287, 2.998, 21.629], [-2.61, 3.98, 21.66], [-5.743, 1.304, 23.395], [-3.365, 2.283, 23.488], [-5.095, 3.994, 23.393], [-1.261, 4.974, 23.489]]}, "structure_relaxed_in_r2scan": {"lattice_angstrom": [[0.0, 5.38, 0.0], [-6.212, 0.0, 0.0], [1.56, -0.659, 39.123]], "species": ["Si", "Si", "Pt", "Pt", "Pt", "Pt", "Si", "Si", "N", "N", "N", "N", "Al", "Al", "Al", "Al", "N", "N", "N", "N", "Al", "Al", "Al", "Al", "N", "N", "N", "N", "Al", "Al", "Al", "Al", "N", "N", "N", "N", "Al", "Al", "Al", "Al", "N", "N", "N", "N", "Al", "Al", "Al", "Al", "N", "N", "N", "N", "Al", "Al", "Al", "Al", "N", "N", "N", "N", "Al", "Al", "Al", "Al", "N", "N", "N", "N", "Al", "Al", "Al", "Al", "N", "N", "N", "N", "Al", "Al", "Al", "Al", "Si", "Si", "Pt", "Pt", "Si", "Si", "Pt", "Pt", "Pt", "Si", "Pt", "Si", "Pt", "Si", "Si", "Pt", "Pt", "Si", "Pt", "Si", "Pt", "Si", "Si", "Pt", "Pt", "Si", "Pt", "Si"], "cartesian_positions_angstrom": [[-1.815, 3.677, -13.938], [-5.949, 0.987, -13.938], [-4.138, 4.636, -13.742], [-3.626, 1.946, -13.744], [-1.057, 2.066, -12.307], [-0.495, 4.756, -12.307], [-2.704, 0.243, -12.052], [-5.06, 2.933, -12.052], [-4.666, 2.738, -10.329], [-3.1, 0.047, -10.329], [-1.57, 2.674, -10.102], [-6.195, 5.365, -10.102], [-3.115, 1.836, -9.662], [-4.651, 4.526, -9.662], [-0.026, 1.776, -9.655], [-1.526, 4.466, -9.655], [-3.136, 1.783, -7.767], [-4.629, 4.473, -7.767], [-6.194, 1.804, -7.746], [-1.571, 4.494, -7.746], [-1.56, 2.69, -7.196], [-6.205, -0.0, -7.196], [-4.66, 2.692, -7.147], [-3.105, 0.002, -7.147], [-3.107, 5.385, -5.258], [-4.658, 2.695, -5.258], [0.004, -0.001, -5.283], [-1.557, 2.689, -5.283], [-4.661, 4.487, -4.676], [-0.004, 1.792, -4.687], [-1.55, 4.482, -4.687], [-3.104, 1.798, -4.676], [-4.659, 4.483, -2.781], [0.0, 1.793, -2.781], [-1.553, 4.483, -2.781], [-3.106, 1.793, -2.781], [-3.106, 5.38, -2.193], [-4.659, 2.69, -2.193], [0.0, 0.0, -2.193], [-1.553, 2.69, -2.193], [-3.106, 5.38, -0.294], [-4.659, 2.69, -0.294], [0.0, 0.0, -0.294], [-1.553, 2.69, -0.294], [-4.659, 4.483, 0.294], [0.0, 1.793, 0.294], [-1.553, 4.483, 0.294], [-3.106, 1.793, 0.294], [-4.659, 4.483, 2.193], [0.0, 1.793, 2.193], [-1.553, 4.483, 2.193], [-3.106, 1.793, 2.193], [-3.106, 5.38, 2.781], [-4.659, 2.69, 2.781], [0.0, 0.0, 2.781], [-1.553, 2.69, 2.781], [-3.104, 5.378, 4.682], [-4.655, 2.684, 4.681], [-0.002, -0.006, 4.681], [-1.553, 2.688, 4.682], [-4.657, 4.479, 5.265], [0.0, 1.789, 5.265], [-1.555, 4.478, 5.277], [-3.102, 1.788, 5.277], [-4.66, 4.474, 7.159], [0.004, 1.785, 7.158], [-3.098, 1.781, 7.184], [-1.558, 4.471, 7.184], [-6.207, -0.004, 7.753], [-4.66, 2.685, 7.754], [-3.118, 5.364, 7.775], [-1.538, 2.675, 7.775], [-6.21, -0.005, 9.64], [-4.655, 2.686, 9.64], [-3.132, 5.36, 9.692], [-1.521, 2.671, 9.692], [-3.097, 1.791, 10.246], [-1.557, 4.481, 10.246], [-4.693, 4.46, 10.298], [-6.172, 1.77, 10.298], [-1.148, 4.972, 12.614], [-3.501, 2.283, 12.613], [-5.054, 4.108, 12.863], [-5.807, 1.418, 12.862], [-4.29, 0.381, 14.41], [-0.357, 3.07, 14.412], [-2.043, 1.306, 14.414], [-2.606, 3.996, 14.418], [-5.766, 1.327, 16.168], [-3.368, 2.314, 16.233], [-5.093, 4.016, 16.174], [-1.279, 5.004, 16.235], [-1.983, 1.364, 18.038], [-4.395, 0.352, 17.983], [-0.251, 3.042, 17.985], [-2.662, 4.054, 18.045], [-5.755, 1.317, 19.804], [-3.371, 2.32, 19.835], [-5.101, 4.007, 19.812], [-1.274, 5.01, 19.838], [-1.999, 1.345, 21.645], [-4.362, 0.359, 21.607], [-0.282, 3.049, 21.609], [-2.644, 4.034, 21.652], [-5.788, 1.302, 23.361], [-3.364, 2.291, 23.486], [-5.067, 3.992, 23.363], [-1.278, 4.981, 23.488]]}}], "notes_on_the_results": {"notes": ["the search could add or remove atoms at the chemical potentials given, as if from a reservoir, and the interface energy includes what that gained; had the two crystals been their only source, with pure elements left over, the same cells would give 1.55 J/m², or less if those elements reacted in turn"]}, "run_times": ["structure search with the learned potential PET-MAD, 2 runs (108 to 206 atoms): 395 to 878 s each on 16 vCPUs (AMD EPYC, Intel Xeon).", "r²SCAN relaxation in our DFT code, 2 runs (108 to 206 atoms): 217 to 293 s each on 16 vCPUs (AMD EPYC, Intel Xeon).", "r²SCAN single point in our DFT code (206 atoms): 864 s on 16 vCPUs (AMD EPYC).", "r²SCAN single point in our DFT code (108 atoms): 91 s on 16 vCPUs (AMD EPYC)."]}